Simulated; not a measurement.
{"formula": "NaCrHfO4", "space_group": "Imma", "property": "band gap", "method": {"name": "HSE06, without phonons or spin–orbit coupling, but for the values that name the coupling", "program": "dft", "known_error": "In our tests on 44 magnetic insulators of 3d metals, HSE06 missed the measured gap, mostly an edge of absorption, by 0.7 eV on average, and was usually too wide."}, "notes": ["Whether the gap is direct is judged in the zone of the magnetic cell, which is twice as large as the crystal's primitive cell and folds its bands.", "Excitations within a partly filled d shell can absorb light far below this gap.", "That is with the moments along c, and is only an estimate, since a magnet's band edges may be other states in the two methods.", "The remaining notes are on the crystal's structure and ground state.", "r²SCAN+U can choose the wrong magnetic order, or give one to a crystal that really has none."], "structure": {"cell": {"a": 6.148, "b": 6.429, "c": 8.744}, "sites": [["Na", "4e", 0, 0.25, 0.6313], ["Cr", "4c", 0.25, 0.25, 0.25], ["Hf", "4a", 0, 0, 0], ["O", "8h", 0, 0.0447, 0.236], ["O", "8i", 0.2179, 0.25, 0.0165]], "relaxed_in": "r²SCAN+U (U = 1 eV on Cr)", "starting_structure": "a calculated one from the Alexandria database"}, "values": {"band_gap_eV": 4.59, "gap_type": "indirect", "least_direct_gap_eV": 4.63, "band_gap_with_spin_orbit_eV": 4.58, "sizes_of_the_largest_moments_within_atomic_spheres_μB": {"Cr": 2.51}}, "ground_state": {"method": "r²SCAN+U", "program": "dft", "energy_above_hull_meV_per_atom": 102, "band_gap_eV": 3.16, "band_gap_with_spin_orbit_eV": 3.15, "magnetic_order": "antiferromagnetic"}, "notes_on_the_results": {"notes": ["The gap with spin–orbit coupling is HSE06's, less the 0.01 eV that the coupling takes from the gap in r²SCAN+U on this structure."]}, "run_times": {"this_property": ["HSE06 single point with band energies (28 atoms, 3×3×3 k-mesh, bands at 10 k-points, spin-polarised): 55 s on 16 vCPUs (AMD EPYC)."]}}